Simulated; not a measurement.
{"formula": "Cu2In2Se3S", "space_group": "C2", "property": "self-trapping of a carrier as a small polaron", "of": {"carrier": "electron"}, "method": {"name": "r²SCAN supercell at one k-point, searched from several distortions in PBEsol, with the carrier's self-interaction avoided by taking its energy from an orbital of the distorted, neutral cell and its forces from a run with a twentieth of it", "program": "VASP 6.6.1, with our DFT code for the permittivities", "known_error": "In 34 cases in oxides and halides, of which only three were free holes, it agreed with measurement on whether a carrier traps itself."}, "notes": ["A starting distortion around a single atom was calculated for In and Cu, and for no other element.", "Only a few of the crystal's bonds and sites were distorted, so a trap elsewhere isn't ruled out.", "The remaining notes are on the crystal's structure and ground state.", "r²SCAN puts Cu's and Ag's filled d levels too high, so such a compound's gap is typically 0.6 to 1.1 eV too narrow, and can close."], "structure": {"cell": {"a": 12.878, "b": 5.727, "c": 5.736, "beta": 116.42}, "sites": [["Cu", "4c", 0.118, 0, 0.8516], ["In", "4c", 0.1237, 0.4808, 0.3776], ["Se", "2a", 0, 0.7674, 0], ["Se", "4c", 0.2502, 0.2362, 0.2175], ["S", "2b", 0, 0.215, 0.5]], "relaxed_in": "r²SCAN", "starting_structure": "a calculated one, made by putting other elements into a structure from the Materials Project or the Crystallography Open Database and relaxing it with the learned potential PET-OMat"}, "values": {"trapping_energy_eV": 0.0}, "ground_state": {"method": "r²SCAN", "program": "our DFT code", "energy_above_hull_meV_per_atom": 2, "magnetic_order": "none"}, "notes_on_the_results": {"notes": ["The supercell has 48 atoms, and its images lie 10.7 Å apart. In that cell, at one mean-value k-point, away from Γ, VASP relaxed three starting distortions with PBEsol, in which none bound the electron, and then the likeliest of them with r²SCAN. In r²SCAN, at that k-point, the undistorted cell's lowest empty orbital is 42% on Se, 27% on In, 18% on Cu and 14% on S, counting only what lies within spheres about the atoms, which would miss much of it if it is s-like.", "No self-trapped electron was found. From the likeliest starting structure it spread too far to count as localised in both functionals, even when the forces that it exerts on the atoms were artificially increased. So the trapping energy is given as 0. A large polaron, wider than the cell, isn't ruled out."]}, "run_times": {"this_property": ["Our DFT code, r²SCAN single point (8 atoms, 48 k-points): 13 s on 4 vCPUs (AMD EPYC).", "Our DFT code, r²SCAN DFPT permittivity and Born charges with their ground state (8 atoms, 50 k-points): 2.9 min on 16 vCPUs (AMD EPYC).", "Our DFT code, r²SCAN DFPT Γ-point phonons with their ground state (8 atoms, 50 k-points): 15 min on 16 vCPUs (AMD EPYC).", "pydefect, finite-size charge corrections: 2 s on 4 vCPUs (Intel Xeon)."]}}